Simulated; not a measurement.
{"material": "amorphous Sb₂₄Ga₈Te₆₈", "family": "chalcogenide glasses", "design": {"Ge": 0, "As": 0, "Sb": 24, "Si": 0, "Ga": 8, "chalcogens": {"Te": 100}}, "nominal_atomic_percent": {"Sb": 24, "Ga": 8, "Te": 68.0}, "method": "One small cell of this glass, which a learned potential quenched from the melt. r²SCAN-D3 in the DFT code relaxed the atoms without spin, in a cell whose volume the potential had set, and HSE06 was run on the result. A gap lies between a cell's highest filled and lowest empty levels at Γ. The gap without tail states leaves about four orbitals per hundred atoms out of each band. The formation energy is from the elements' crystals, with no correction. The quench is many orders of magnitude faster than any real melt's, and the glass has no hydrogen or pores, so a deposited film may be denser or lighter. This composition may crystallise or unmix when it is really melted. In tests r²SCAN-D3 lowered the potential's resting cells by 20 to 75 meV/atom, so the potential's structures are approximate. No glass with Sb and without Ge was compared with measurements. In such selenides this potential has given Sb four Se at 2.72 Å, where measured Ge–Ga–Sb–Se glasses have three at 2.58 Å, so this network may be its artefact.", "check_against_measurements": "None of these values has been checked against measurements.", "atoms_in_the_cell": {"Ga": 6, "Sb": 20, "Te": 55}, "shows_crystalline_order": false, "formation_energy_ev_per_atom": -0.04, "r2scan_gap_ev": 0.524, "r2scan_gap_without_tail_states_ev": 0.919, "hse06_gap_ev": 0.79, "hse06_gap_without_tail_states_ev": 1.215, "relaxation": {"converged": true, "steps": 15, "energy_change_ev": -2.58, "largest_force_left_ev_per_angstrom": 0.042}, "structure_from_the_learned_potential": {"cubic_cell_side_angstrom": 14.086, "positions_angstrom": {"Ga": [[2.535, 2.547, 0.791], [9.299, 8.745, 12.242], [11.723, 8.759, 1.428], [5.884, 4.037, 13.367], [0.088, 5.02, 9.919], [12.61, 8.506, 10.403]], "Sb": [[4.432, 7.061, 1.033], [5.305, 2.452, 7.378], [10.94, 5.488, 3.991], [10.445, 12.371, 0.309], [12.906, 2.299, 1.478], [4.458, 6.046, 4.988], [4.097, 10.866, 13.751], [0.712, 6.359, 2.662], [12.359, 13.86, 4.631], [8.124, 5.503, 10.004], [2.882, 10.007, 3.683], [1.811, 1.37, 11.464], [2.335, 8.052, 8.743], [9.641, 9.89, 5.227], [1.79, 11.802, 10.238], [11.438, 2.799, 7.425], [8.067, 6.495, 6.972], [8.36, 13.831, 6.336], [6.12, 10.479, 7.71], [2.124, 1.972, 4.571]], "Te": [[3.421, 11.622, 6.427], [1.204, 0.52, 1.992], [6.841, 3.848, 5.375], [5.456, 8.746, 3.46], [0.775, 7.325, 11.15], [4.512, 0.126, 5.211], [2.992, 4.02, 6.662], [8.414, 3.649, 12.369], [12.349, 7.995, 3.93], [12.877, 6.781, 0.066], [13.36, 1.022, 10.148], [7.62, 13.751, 13.627], [11.136, 5.646, 7.182], [5.27, 7.394, 7.373], [10.476, 2.227, 4.808], [0.02, 5.421, 7.318], [10.861, 6.798, 11.365], [3.311, 14.043, 9.444], [8.904, 9.137, 7.922], [12.579, 10.77, 11.731], [5.558, 4.28, 9.641], [8.615, 2.923, 1.883], [6.401, 1.713, 3.468], [6.917, 5.195, 1.419], [7.102, 11.327, 5.101], [12.348, 9.015, 7.861], [0.442, 0.695, 6.417], [0.469, 3.554, 13.615], [13.736, 11.204, 4.022], [8.772, 2.476, 8.329], [10.895, 12.647, 6.79], [9.862, 13.087, 2.949], [10.892, 4.879, 1.026], [1.992, 8.79, 1.05], [2.383, 3.794, 10.189], [8.502, 7.353, 4.114], [0.814, 10.193, 7.454], [1.86, 12.421, 13.033], [6.939, 12.467, 2.088], [4.598, 1.751, 13.497], [1.936, 7.545, 5.063], [7.222, 12.924, 8.783], [9.22, 9.083, 0.776], [3.238, 4.68, 2.299], [4.141, 5.814, 12.516], [11.727, 0.611, 13.449], [13.097, 11.071, 1.289], [7.025, 7.793, 11.305], [6.173, 11.976, 12.032], [4.105, 12.616, 1.961], [13.745, 4.003, 4.016], [9.907, 11.101, 11.155], [3.89, 9.875, 10.315], [8.333, 1.242, 10.882], [12.167, 3.507, 10.721]]}}, "structure_relaxed_by_dft": {"cubic_cell_side_angstrom": 14.086, "positions_angstrom": {"Ga": [[2.389, 2.496, 0.995], [9.189, 8.764, 12.331], [11.707, 8.669, 1.394], [5.608, 3.877, 13.254], [0.087, 5.14, 10.334], [12.543, 8.743, 10.438]], "Sb": [[4.219, 6.882, 1.056], [5.58, 2.785, 7.385], [11.081, 5.363, 4.059], [10.426, 12.298, 0.217], [12.698, 2.167, 1.533], [4.379, 5.969, 4.984], [4.078, 10.678, 13.456], [0.605, 6.31, 2.841], [12.305, 13.642, 4.652], [8.139, 5.567, 10.074], [2.845, 9.853, 3.418], [1.822, 1.159, 11.937], [2.419, 7.81, 9.028], [9.634, 10.087, 5.163], [2.294, 12.23, 9.728], [11.714, 2.848, 7.387], [7.889, 6.881, 6.887], [8.437, 14.01, 6.316], [6.008, 10.801, 7.5], [1.946, 1.566, 4.72]], "Te": [[3.455, 11.699, 6.233], [1.1, 0.445, 2.132], [7.039, 3.991, 5.247], [5.383, 8.505, 3.1], [0.699, 7.576, 11.333], [4.357, 0.102, 5.414], [3.074, 3.971, 6.691], [8.172, 3.627, 12.293], [12.341, 7.927, 3.903], [12.897, 6.632, 0.202], [13.857, 1.489, 9.896], [7.65, 13.749, 13.598], [11.449, 5.695, 7.377], [5.201, 7.835, 7.016], [10.605, 2.081, 4.889], [0.156, 5.497, 7.712], [10.826, 7.017, 11.296], [3.887, 0.426, 9.99], [9.011, 9.33, 7.885], [12.463, 11.071, 11.602], [5.524, 4.816, 9.303], [8.316, 2.766, 1.729], [6.596, 1.634, 3.578], [7.01, 5.15, 1.049], [7.143, 11.405, 4.918], [12.406, 9.045, 7.833], [0.376, 0.103, 6.495], [0.336, 3.46, 13.796], [13.957, 11.209, 3.781], [8.958, 2.427, 8.143], [10.848, 12.563, 6.906], [9.786, 12.952, 2.884], [10.925, 4.898, 1.13], [1.901, 8.535, 0.95], [2.376, 3.748, 10.649], [8.525, 7.435, 4.206], [0.953, 9.879, 7.839], [1.649, 11.946, 12.505], [6.841, 12.767, 2.038], [4.535, 1.61, 13.907], [1.971, 7.546, 5.163], [6.996, 13.233, 8.654], [9.18, 9.033, 0.884], [3.121, 4.599, 2.522], [3.738, 5.541, 12.363], [11.672, 0.601, 13.419], [13.075, 10.969, 1.138], [6.929, 7.699, 11.449], [6.309, 11.815, 12.046], [3.917, 12.328, 1.676], [13.666, 3.989, 4.178], [9.672, 11.116, 11.17], [4.143, 10.017, 10.049], [8.674, 1.381, 10.7], [12.198, 3.503, 10.869]]}}, "run_times": ["a learned potential's quench at 0.5 K/ps in LAMMPS, 4 melts to a run, 4 runs (400 atoms): 4,505 to 4,630 s each on 4 vCPUs (AMD EPYC).", "a learned potential's quench of 6 small cells in LAMMPS (81 atoms): 193 s on 4 vCPUs (AMD EPYC).", "r²SCAN-D3 relaxation, 6 runs (81 to 82 atoms): 208 to 660 s each on 16 vCPUs (AMD EPYC).", "r²SCAN-D3 single point, 6 runs (81 to 82 atoms): 9 to 23 s each on 16 vCPUs (AMD EPYC, Intel Xeon).", "HSE06 single point, 6 runs (81 to 82 atoms): 34 to 90 s each on 16 vCPUs (AMD EPYC, Intel Xeon)."]}